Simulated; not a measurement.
{"formula": "Ca8Ag2Sn", "space_group": "C2/m", "property": "electric field gradients and quadrupole couplings", "method": {"name": "r²SCAN", "program": "dft", "known_error": "In our tests on 74 crystals, 83 quadrupole couplings of various elements lay typically 10% from the measured ones, and within 25% four times in five, though small ones can be far off."}, "notes": ["The gradients are for atoms at rest. Vzz is the tensor's principal value of largest size. A coupling is the size of eQVzz/h, for the isotope's tabulated quadrupole moment Q (Stone, IAEA, INDC(NDS)-0833, 2021). A site's number counts its element's sites in the structure's order.", "Spin–orbit coupling is left out, which can move the gradients at and beside Sn. In our tests it moved some heavy elements' by next to nothing, and Bi's in Bi₂Se₃ by over half."], "caution": "Some of these results are doubtful; see the notes after them.", "structure": {"cell": {"a": 9.405, "b": 14.101, "c": 5.668, "beta": 105.01}, "sites": [["Ca", "4g", 0, 0.2362, 0], ["Ca", "4i", 0.3742, 0, 0.1876], ["Ca", "8j", 0.1962, 0.1283, 0.5864], ["Ag", "4h", 0, 0.3158, 0.5], ["Sn", "2a", 0, 0, 0]], "relaxed_in": "r²SCAN", "starting_structure": "a calculated one from the Alexandria database"}, "values": {"sites": {"Ca1": {"Vzz_1e21_V_per_m2": 2.71, "asymmetry": 0.0, "Vzz_axis": "at 87° to its shortest bond (to Ag)", "isotope": "43Ca", "quadrupole_coupling_size_MHz": 2.67, "highest_NQR_line_MHz": 0.572}, "Ca2": {"Vzz_1e21_V_per_m2": 2.17, "asymmetry": 0.4, "Vzz_axis": "at 71° to its shortest bond (to Ag)", "isotope": "43Ca", "quadrupole_coupling_size_MHz": 2.14, "highest_NQR_line_MHz": 0.451}, "Ca3": {"Vzz_1e21_V_per_m2": -2.05, "asymmetry": 0.82, "Vzz_axis": "at 48° to its shortest bond (to Ag)", "isotope": "43Ca", "quadrupole_coupling_size_MHz": 2.02, "highest_NQR_line_MHz": 0.401}, "Ag": {"Vzz_1e21_V_per_m2": 3.41, "asymmetry": 0.07}, "Sn": {"Vzz_1e21_V_per_m2": 9.25, "asymmetry": 0.49}}}, "ground_state": {"method": "r²SCAN", "program": "dft", "energy_above_hull_meV_per_atom": 89, "magnetic_order": "none"}, "notes_on_the_results": {"notes": ["At Ag and Sn, a coarser mesh of k-points may change the gradient by up to a quarter, or by 0.04 × 10²¹ V/m² where it is small.", "Where the asymmetry is near 1, Vzz's sign and axis say little."]}, "run_times": {"this_property": ["r²SCAN single point with electric field gradients, 2 runs (11 atoms): 13 s (270 k-points) and 34 s (588 k-points) on 16 vCPUs (AMD EPYC)."]}}